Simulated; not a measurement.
{"formula": "Na2S", "space_group": "Fm-3m", "property": "relaxed structure and ground state", "method": {"name": "r²SCAN", "program": "VASP 6.6.1", "in_general": "The crystal is relaxed with density functional theory in VASP, a plane-wave PAW code, using r²SCAN, a meta-GGA functional, with spin. DFT starts from a learned potential's guess (PET-MAD or PET-OMat) where that lies near the starting structure, and from the starting structure too where the guess goes far. A few collinear magnetic orders are tried wherever a moment survives, and the relaxation keeps the starting symmetry unless such an order lowers it. All this is at 0 K, for perfectly ordered crystals, without zero-point energy, spin–orbit coupling, a Hubbard U or long-range dispersion forces. VASP gives the energies, forces and stresses, and our own optimiser moves the atoms and the cell, with the stress corrected for the finite cutoff."}, "values": {"volume_Å3_per_atom": 22.85, "density_g_per_cm3": 1.89, "formation_energy_eV_per_atom": -1.287, "cohesive_energy_eV_per_atom": 2.98, "band_gap_eV": 3.13, "least_direct_gap_eV": 3.13, "magnetic_order": "none"}, "structure": {"cell": {"a": 6.497}, "sites": [["Na", "8c", 0.25, 0.25, 0.25], ["S", "4a", 0, 0, 0]], "relaxed_in": "r²SCAN", "starting_structure": "a measured one from the Crystallography Open Database", "before_relaxation": {"space_group": "Fm-3m", "cell": {"a": 6.547}, "sites": [["Na", "8c", 0.25, 0.25, 0.25], ["S", "4a", 0, 0, 0]]}}, "measured": ["Measured at an unlisted temperature: a = 6.547 Å (Bonneau et al., Inorganic Chemistry 31, 2127, 1992; COD 4344366). The relaxed volume is 2.3% smaller."], "notes_on_the_results": {"notes": ["Relaxed Na₂S: space group Fm-3m, 3 atoms in the primitive cell, 22.85 Å³ per atom, 1.89 g/cm³", "Neighbours: Na has 4 S at 2.81 Å [NaS₄ tetrahedron]. S has 8 Na at 2.81 Å [SNa₈ cube]. The shortest Na–Na distance is 3.25 Å.", "Formation energy: −1.287 eV per atom, from bcc Na (space group Im-3m) and orthorhombic S₈ (space group Fddd).", "Cohesive energy: 2.98 eV per atom, from free atoms. The elements' own are Na 1.08, S 2.93.", "Magnetism: no moments survive from a start with parallel spins.", "Band gap (r²SCAN): 3.13 eV, direct, at Γ."]}, "run_times": {"this_calculation": ["VASP, r²SCAN single point, 2 runs (3 atoms): 26 s (4×4×4 k-mesh, spin-polarised, light settings) and 27 s (7×7×7 k-mesh) on 4 vCPUs (AMD EPYC).", "The learned potential PET-OMat, finite-difference Hessian to precondition DFT's relaxation (3 atoms): 13 s on 4 vCPUs (AMD EPYC).", "VASP, r²SCAN relaxation (3 atoms, 4×4×4 k-mesh, 3 steps): 52 s on 4 vCPUs (AMD EPYC).", "VASP, r²SCAN single point with band energies (3 atoms, 5×5×5 k-mesh, bands at 56 k-points): 45 s on 4 vCPUs (AMD EPYC).", "Together these used 11 vCPU-minutes."]}}